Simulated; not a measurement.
{"formula": "Mg3Cu8In", "space_group": "R3m", "property": "relaxed structure and formation energy", "method": {"name": "r²SCAN", "program": "dft", "known_error": "On alloys and other crystals with few anions or none in our tests, it missed measured formation enthalpies by 0.05 eV per atom and volumes by 1.5% on average. Its competing phases and elements may have used any of our builds. Put on one zero, their energies agreed within 0.13 meV per atom in nine of ten, but about one magnetic run in fifty ended in another state."}, "notes": ["A learned potential took the relaxation's first steps, and DFT finished it. No distortion of lower symmetry was looked for, except any that an order of spins or orbitals brings, so the crystal may be unstable against one.", "The hull is built from a list of measured and predicted phases of these elements, in the same method. Most of those were relaxed by a learned potential and then loosely by DFT, which in a few left the potential's cell as it was.", "In our tests the cohesive energies of 22 transition metals missed by 0.4 eV per atom on average, and a compound carries its elements' errors in proportion.", "The states at the Fermi level are averaged over about 0.1 eV.", "A label such as Mg1 counts that element's sites, in the structure's order.", "The formation energy is relative to hcp Mg, fcc Cu and tetragonal In.", "Our list of phases has no other structure of this formula, so none was compared."], "values": {"formation_energy_eV_per_atom": -0.123, "energy_above_hull_meV_per_atom": 1, "cohesive_energy_eV_per_atom": 3.35, "band_gap_eV": 0.0, "states_at_fermi_level_per_eV_per_atom": 0.4, "unenhanced_sommerfeld_coefficient_mJ_per_K2_per_mol_of_atoms": 0.94, "density_g_per_cm3": 6.82, "volume_Å3_per_atom": 14.13, "magnetic_order": "none", "dimensions_of_bonding": 3, "is_polar": true, "nearest_neighbours_Å": {"Cu–Cu": 2.45, "Mg–Cu": 2.87, "Cu–In": 2.89}, "neighbours": {"Mg1": "12 Cu (9 at 2.89 and 3 at 2.92 Å), 1 Mg at 3.02 Å and 3 In at 3.02 Å", "Mg2": "12 Cu (3 at 2.87, 6 at 2.88 and 3 at 2.89 Å) and 4 Mg (3 at 3.01 and 1 at 3.02 Å)", "Mg3": "12 Cu (3 at 2.87, 6 at 2.88 and 3 at 2.89 Å), 3 Mg at 3.01 Å and 1 In at 3.03 Å", "Cu1": "6 Cu (3 at 2.48 and 3 at 2.49 Å), 3 Mg at 2.89 Å and 3 In at 2.89 Å [icosahedron]", "Cu2": "6 Cu (3 at 2.45 and 3 at 2.46 Å) and 6 Mg at 2.89 Å [icosahedron]", "Cu3": "6 Cu (3 at 2.46, 2 at 2.47 and 1 at 2.48 Å), 5 Mg (1 at 2.87, 2 at 2.88 and 2 at 2.89 Å) and 1 In at 2.92 Å [icosahedron]", "Cu4": "6 Cu (1 at 2.45, 4 at 2.46 and 1 at 2.49 Å), 4 Mg (1 at 2.87, 2 at 2.88 and 1 at 2.92 Å) and 2 In at 2.90 Å [icosahedron]", "In": "12 Cu (3 at 2.89, 6 at 2.90 and 3 at 2.92 Å) and 4 Mg (3 at 3.02 and 1 at 3.03 Å)"}, "lowest_mixture_of_other_formulas": [{"formula": "MgCu2", "space_group": "Fd-3m", "share_of_atoms": 0.5, "formation_energy_eV_per_atom": -0.126, "structure_is_from": "the Materials Project"}, {"formula": "MgCu4In", "space_group": "F-43m", "share_of_atoms": 0.5, "formation_energy_eV_per_atom": -0.121, "structure_is_from": "the Materials Project"}], "energy_above_that_mixture_meV_per_atom": 1}, "structure": {"cell": {"a": 4.925, "c": 24.212}, "sites": [["Mg", "3a", 0, 0, 0], ["Mg", "3a", 0, 0, 0.1248], ["Mg", "3a", 0, 0, 0.4993], ["Cu", "3a", 0, 0, 0.3123], ["Cu", "3a", 0, 0, 0.812], ["Cu", "9b", 0.1662, 0.8338, 0.3961], ["Cu", "9b", 0.1668, 0.8332, 0.8947], ["In", "3a", 0, 0, 0.6244]], "relaxed_in": "r²SCAN", "before_relaxation": {"source": "a calculated one from the Alexandria database", "space_group": "R3m", "cell": {"a": 5.027, "c": 24.163}, "sites": [["Mg", "3a", 0, 0, 0], ["Mg", "3a", 0, 0, 0.1256], ["Mg", "3a", 0, 0, 0.5], ["Cu", "3a", 0, 0, 0.313], ["Cu", "3a", 0, 0, 0.8127], ["Cu", "9b", 0.1661, 0.8339, 0.3967], ["Cu", "9b", 0.1668, 0.8332, 0.8955], ["In", "3a", 0, 0, 0.6247]]}}, "notes_on_the_results": {"notes": ["The relaxed crystal is itself among the listed phases, one from Alexandria.", "No lower state came from starting with parallel spins."]}, "run_times": {"relaxation_and_ground_state": ["The learned potential PET-MAD, first guess at the structure, which DFT may not use (12 atoms): 11 s on 4 vCPUs (AMD EPYC).", "r²SCAN single point, 5 runs (12 atoms): from 14 s (196 k-points, light settings) to 28 s (500 k-points) on 4 vCPUs (AMD EPYC), summing to 1.7 min.", "r²SCAN relaxation, 2 runs (12 atoms): 12 s (256 k-points, 4 steps) and 16 s (500 k-points, 5 steps) on 16 vCPUs (AMD EPYC).", "r²SCAN single point with band energies (12 atoms, 256 k-points, bands at 150 k-points): 17 s on 16 vCPUs (AMD EPYC).", "Together these used 20 vCPU-minutes."]}}